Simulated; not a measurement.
{"formula": "ScZr2Pd", "space_group": "I4/mmm", "property": "Bader charges", "method": {"name": "r²SCAN, with Bader's analysis of the density", "program": "our DFT code", "known_error": "In our tests on over 100 crystals, our DFT code's and VASP's mean charges of an element differed by 0.01 e in the median, and by about 0.3 e at most, in perchlorates, where our DFT code's match a calculation with all the electrons."}, "notes": ["Sites are numbered by element in the order of the structure's list, and are given only where an element's atoms differ by 0.05 e or more.", "A Bader charge is not an oxidation state: in a salt it's usually smaller, and in an alloy it also counts how the atoms share the space.", "Our own script averages the atoms' charges, and gives any maximum of the density on a bond between two like atoms of a non-metal or metalloid to those atoms.", "Electrons between the atoms, as in an electride, count as an atom's unless the density has a maximum there."], "values": {"mean_charges_e": {"Sc": 1.37, "Zr": 0.18, "Pd": -1.72}, "charges_of_unlike_sites_e": {"Zr1": -0.16, "Zr2": 0.51}, "mean_basin_volumes_Å3": {"Sc": 12.2, "Zr": 22.5, "Pd": 25.3}}, "structure": {"cell": {"a": 4.712, "c": 14.869}, "sites": [["Sc", "4e", 0, 0, 0.1438], ["Zr", "4c", 0, 0.5, 0], ["Zr", "4e", 0, 0, 0.3644], ["Pd", "4d", 0, 0.5, 0.25]], "relaxed_in": "r²SCAN", "starting_structure": "a calculated one from the Alexandria database"}, "ground_state": {"method": "r²SCAN", "program": "our DFT code", "energy_above_hull_meV_per_atom": 72, "magnetic_order": "none"}, "run_times": {"this_property": ["Our DFT code, r²SCAN single point with Bader charges (8 atoms, 512 k-points): 30 s on 4 vCPUs (AMD EPYC)."]}}